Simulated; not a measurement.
{"formula": "Zn2TiF8", "space_group": "C2/m", "property": "refractive index and optical absorption", "method": {"name": "r²SCAN by independent particles, moved to HSE06's gap, without excitons, local fields, phonons or spin–orbit coupling", "program": "dft", "known_error": "In our tests on 54 crystals with direct gaps over 1.2 eV, it missed the refractive index measured below the gap by 3% on average, while Abbe numbers were about a quarter too high, and absorption near the edge was often only half the measured."}, "notes": ["The onsets share the error of HSE06's gap. We have no test on such crystals, and in our tests on other compounds of early transition metals HSE06 was usually wider than the measured gap, mostly an edge of absorption, by 0.4 to 1.0 eV.", "Coordinates of k are in the reciprocal axes of the conventional cell.", "The remaining notes are on the crystal's structure and ground state.", "The gap of a halide in r²SCAN is typically 25 to 35% too narrow, by our tests."], "values": {"refractive_index_at_long_wavelengths": 1.59, "electronic_permittivity": 2.52, "refractive_index_at_589_nm": 1.61, "refractive_index_at_589_nm_by_polarisation": {"along c": 1.58, "along a": 1.62, "along b": 1.62}, "birefringence_at_long_wavelengths": 0.036, "birefringence_at_589_nm": 0.039, "abbe_number": 50, "onset_of_direct_absorption_at_1_per_μm_eV": 5.94, "onset_above_band_gap_eV": 0.17, "onset_of_direct_absorption_at_10_per_μm_eV": 6.34, "direct_absorption_at_589_nm_per_μm": 0, "efficiency_of_an_ideal_solar_cell_0.5_μm_thick_by_direct_absorption_percent": 0.0}, "structure": {"cell": {"a": 9.083, "b": 6.737, "c": 4.235, "beta": 92.5}, "sites": [["Zn", "4i", 0.3784, 0, 0.7343], ["Ti", "2a", 0, 0, 0], ["F", "4i", 0.164, 0, 0.7459], ["F", "4i", 0.4006, 0, 0.2475], ["F", "8j", 0.0971, 0.1995, 0.2355]], "relaxed_in": "r²SCAN", "starting_structure": "a calculated one from the Alexandria database"}, "ground_state": {"method": "r²SCAN", "program": "dft", "energy_above_hull_meV_per_atom": 59, "magnetic_order": "none"}, "notes_on_the_results": {"notes": ["Every transition is moved up by 1.83 eV, which makes the least direct gap 5.93 eV, as in HSE06. The band gap in HSE06 is 5.77 eV, and without phonons nothing is absorbed between the two.", "The transition across r²SCAN's least direct gap, at a point near k = (0.19, 0, −0.43), is weak: its Kane energy 2|p|²/m is 0.05 eV, as a mean over polarisations. No transition at that point up to 3.0 eV higher has a mean Kane energy of 1 eV.", "Some polarisation reaches 1 per μm at 5.93 eV, and at 6.06 eV all of them do, a spread of 0.13 eV. The first polarisation lies nearly perpendicular to the bc plane and the last perpendicular to the ab plane, 77° apart.", "Up to 13 eV, the mean ε₂, smoothed by 0.1 eV, has 5 peaks, of which the lowest in energy and the most prominent are 0.93 at 6.5 eV, 3.0 at 7.9 eV, 2.4 at 9.2 eV and 2.0 at 10.1 eV."]}, "run_times": {"this_property": ["HSE06 single point with band energies (11 atoms, 50 k-points, bands at 6 k-points): 14 s on 16 vCPUs (AMD EPYC).", "r²SCAN single point with independent-particle optics (11 atoms, 120 k-points, 60-point k-mesh for the optics, 82 bands, k·p interpolation between the k-points): 35 s on 4 vCPUs (AMD EPYC).", "r²SCAN single point with independent-particle optics (11 atoms, 120 k-points, 1 k-point for the optics, 24 empty bands): 14 s on 4 vCPUs (AMD EPYC).", "Together these used 7.0 vCPU-minutes."]}}